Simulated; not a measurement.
{"formula": "WCoB", "space_group": "Pnma", "property": "relaxed structure and formation energy", "method": {"name": "r²SCAN", "program": "our DFT code", "known_error": "On alloys and other crystals with few anions or none in our tests, it missed measured formation enthalpies by 0.05 eV per atom and volumes by 1.5% on average."}, "notes": ["A learned potential took the relaxation's first steps, and DFT finished it. No distortion of lower symmetry was looked for, except any that an order of spins or orbitals brings, so the crystal may be unstable against one.", "The values with spin–orbit coupling rest on a further run, with no atom moved. All the others leave it out. In our tests on six compounds, our DFT code and VASP differed by 0.01 eV per atom on average in the coupling's effect on the formation energy.", "The hull is built from a list of measured and predicted phases of these elements, in the same method. Most of those were relaxed by a learned potential and then loosely by DFT, which in a few left the potential's cell as it was.", "In our tests the cohesive energies of 22 transition metals missed by 0.4 eV per atom on average, and a compound carries its elements' errors in proportion.", "The states at the Fermi level are averaged over about 0.1 eV.", "The formation energy is relative to bcc W, ferromagnetic fcc Co (lower in r²SCAN than its usual form) and α-rhombohedral B.", "Our list of phases has no other structure of this formula, so none was compared.", "r²SCAN puts the magnetic metals Cr, Fe and Co too low in energy beside many of their compounds, so one that has been made can seem unstable, most of all where that element is among its competing phases. In our tests, the formation energies of CoSb, Co₂P, Zr₂Co, HfCo₂, FeGe, FeSi and Cr₃Si lay about 0.1 to 0.2 eV per atom above measured ones, but those of Pt's alloys with Cr or Fe (CrPt₃, FePt, FePt₃ and Fe₃Pt) lay about as far below."], "structure": {"cell": {"a": 5.696, "b": 3.232, "c": 6.572}, "sites": [["W", "4c", 0.027, 0.25, 0.1748], ["Co", "4c", 0.1425, 0.25, 0.5583], ["B", "4c", 0.2707, 0.25, 0.8748]], "relaxed_in": "r²SCAN", "before_relaxation": {"source": "a measured one from the Crystallography Open Database", "space_group": "Pnma", "cell": {"a": 5.745, "b": 3.203, "c": 6.652}, "sites": [["W", "4c", 0.021, 0.25, 0.18], ["Co", "4c", 0.142, 0.25, 0.561], ["B", "4c", 0.265, 0.25, 0.877]]}}, "values": {"formation_energy_eV_per_atom": -0.37, "energy_above_hull_meV_per_atom": 0, "cohesive_energy_eV_per_atom": 6.67, "band_gap_eV": 0.0, "states_at_fermi_level_per_eV_per_atom": 0.2, "unenhanced_sommerfeld_coefficient_mJ_per_K2_per_mol_of_atoms": 0.46, "density_g_per_cm3": 13.92, "volume_Å3_per_atom": 10.08, "magnetic_order": "none", "formation_energy_with_spin_orbit_eV_per_atom": -0.358, "band_gap_with_spin_orbit_eV": 0.0, "states_at_fermi_level_with_spin_orbit_per_eV_per_atom": 0.2, "dimensions_of_bonding": 3, "is_polar": false, "nearest_neighbours_Å": {"Co–B": 2.08, "W–B": 2.36}, "neighbours": {"W": "5 B (2 at 2.36, 2 at 2.38 and 1 at 2.41 Å), 6 Co (2 at 2.57, 3 at 2.60 and 1 at 2.67 Å) and 4 W (2 at 2.83 and 2 at 3.01 Å)", "Co": "4 B (2 at 2.08, 1 at 2.16 and 1 at 2.20 Å), 2 Co at 2.42 Å and 6 W (2 at 2.57, 3 at 2.60 and 1 at 2.67 Å) [CoB₄ tetrahedron, angles 98 to 118°]", "B": "4 Co (2 at 2.08, 1 at 2.16 and 1 at 2.20 Å) and 5 W (2 at 2.36, 2 at 2.38 and 1 at 2.41 Å)"}, "lowest_mixture_of_other_formulas": [{"formula": "W2CoB2", "space_group": "Immm", "share_of_atoms": 0.833, "formation_energy_eV_per_atom": -0.425, "structure_is_from": "the Materials Project"}, {"formula": "Co", "share_of_atoms": 0.167}], "energy_above_that_mixture_meV_per_atom": -16}, "measured": ["Measured at an unlisted temperature: a = 5.745 Å, b = 3.203 Å and c = 6.652 Å (Inorganic Materials (USSR) 5, 40, 1969; COD 1511056). The relaxed volume is 1.2% smaller. In the measured cell, the relaxed fractional coordinates put every atom within 0.05 Å of its measured place.", "Measured: density 13.69 g/cm³.", "Measured: volume 10.20 Å³/atom (diffraction)."], "notes_on_the_results": {"notes": ["The relaxed crystal is itself among the listed phases, one from the Materials Project, and the Materials Project or the COD lists a sample in its space group.", "No lower state came from starting with parallel or opposed spins.", "It has no gap, as the valence and conduction bands overlap, by at least 0.66 eV.", "With spin–orbit coupling it has no gap, as the valence and conduction bands overlap by at least 0.60 eV. Without it there is none, as they overlap by at least 0.66 eV. The two overlaps come from different k-points, so a change in them needn't all be the coupling's."]}, "run_times": {"relaxation_and_ground_state": ["Our DFT code, r²SCAN single point, 8 runs (12 atoms): from 7 s (270 k-points, light settings) to 84 s (270 k-points, spin-polarised, light settings) on 4 vCPUs (AMD EPYC), summing to 4.2 min.", "Our DFT code, r²SCAN single point, 3 runs (spin-polarised, light settings): from 28 s (12 atoms, 270 k-points) to 62 s (24 atoms, 128 k-points) on 16 vCPUs (AMD EPYC), summing to 2.2 min.", "Our DFT code, r²SCAN relaxation (12 atoms, 320 k-points, 7 steps): 25 s on 16 vCPUs (AMD EPYC).", "Our DFT code, r²SCAN single point with band energies, 2 runs (12 atoms, 360 k-points): 12 s (bands at 292 k-points) and 33 s (bands at 998 k-points) on 16 vCPUs (AMD EPYC).", "Our DFT code, r²SCAN single point with band energies, 2 runs (12 atoms, 360 k-points): 9 s (bands at 23 k-points) and 10 s (bands at 10 k-points) on 4 vCPUs (AMD EPYC).", "Our DFT code, r²SCAN single point with density of states (12 atoms, 225 k-points, 1,800-point k-mesh for the density of states): 10 s on 16 vCPUs (AMD EPYC).", "Our DFT code, r²SCAN+SOC single point with density of states (12 atoms, 225 k-points, 1,800-point k-mesh for the density of states): 3.5 min on 16 vCPUs (AMD EPYC).", "Our DFT code, r²SCAN+SOC single point with band energies (12 atoms, 225 k-points, bands at 15 k-points): 39 s on 16 vCPUs (AMD EPYC).", "Together these used 2.4 vCPU-hours."]}}